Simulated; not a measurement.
{"formula": "CsNaTcF6", "space_group": "P-31c", "property": "magnetocrystalline anisotropy and orbital moments", "method": {"name": "r²SCAN with spin–orbit coupling, in the projected form, by second variation", "program": "dft", "known_error": "On insulators with first-row d³ or high-spin d⁵ ions in our tests, it missed the measured anisotropy by up to 0.35 meV per magnetic atom. On eight of those in the DFT code, second variation missed by up to 0.13 meV, which was half of that crystal's measured value, and gave the wrong sign for one with a tiny anisotropy. r²SCAN has no unique form for spins that can tilt. On 60 random magnets with small cells, in the DFT code but with older PAW data and coarser k-meshes, the spin–orbit part in its multicollinear form, which we trust less, differed from the projected form's by a median of 21%, and had the other sign for 6. In the projected form, second variation came within 10% of self-consistent runs for 56 of the 58 of those that had both."}, "notes": ["These values belong to the calculated collinear order, which may well not be the real one, and another order would have others.", "With 4d and 5d ions we have set three insulators against measurements, whose sizes are uncertain by a factor of two or three. For SrRu₂O₆ and NaOsO₃ r²SCAN gave the measured easy axis, but a smaller size, by up to about five times, or fifteen with canting left out. For (NH₄)₂ReF₆, with rubidium standing in for its ammonium, it gave about twice the size that a powder's susceptibility suggests, and the other sign.", "The anisotropy is for 0 K, and includes the dipolar energy. We haven't tested the orbital moments against measurements.", "The remaining notes are on the crystal's structure and ground state.", "r²SCAN can choose the wrong magnetic order, or give one to a crystal that really has none."], "caution": "Some of these results are doubtful; see the notes after them.", "values": {"anisotropy_constant_MJ_per_m3": 0.18, "anisotropy_energy_meV_per_magnetic_atom": 0.2, "easy_axis": "c", "direction_is_clear_of_the_known_error": false, "spin_magnetisation_T": 0.19, "orbital_moments_μB": {"spins along c": {"Tc": -0.053, "F": 0.003}, "spins along [1 −1 0]": {"Tc": -0.052, "F": 0.003}}}, "structure": {"cell": {"a": 5.75, "c": 12.678}, "sites": [["Cs", "2b", 0, 0, 0], ["Na", "2c", "1/3", "2/3", 0.25], ["Tc", "2d", "2/3", "1/3", 0.25], ["F", "12i", 0.0467, 0.397, 0.6629]], "relaxed_in": "r²SCAN", "starting_structure": "a calculated one from the Alexandria database"}, "ground_state": {"method": "r²SCAN", "program": "dft", "energy_above_hull_meV_per_atom": 27, "magnetic_order": "ferromagnetic", "kind_of_order_is_decided_in_this_method": false}, "notes_on_the_results": {"notes": ["Spin–orbit coupling is added to the collinear state by second variation. In r²SCAN the spin moments within atomic spheres are Tc 1.75, F 0.07 μB. Without spin–orbit coupling, and on a rough k-mesh, the gap is about 2.9 eV.", "The easy axis comes out as c. Spins at right angles to it, along [1 −1 0], cost 0.201 meV per magnetic atom more, so K = 0.178 MJ/m³. In our tests on insulators semilocal functionals have missed by as much as this K, so which direction is easiest is in some doubt.", "In meV per magnetic atom, the energy along [1 −1 0] less that along c is made of +0.206 from spin–orbit coupling in second variation and −0.005 from the dipolar fields between the atoms (without a sample's shape). Half the change in each element's spin–orbit energy is Cs −0.006, Na +0.000, Tc +0.208, F +0.006. That splits what two elements cause together equally between them, and would add up to the first part if second order were exact.", "Orbital moments are means over a site's atoms, projected on orthogonalised (Löwdin) atomic orbitals, in second variation, and positive where parallel to the atom's spin.", "The anisotropy field 2|K|/M would be 2.32 T and the hardness 2.45, but no field, magnetic hardness or energy product is given as a value where μ₀M is under 0.2 T.", "The dipolar part is summed over the spin density of the run without spin–orbit coupling. It leaves out each atom's field on itself, taking an atom to be all the points that lie nearest to it. With touching spheres as the atoms, it would be −0.003 meV per magnetic atom, in place of −0.005.", "In its projected form, r²SCAN sees the spin density only along the direction that is being tested, so a tilt of the spins away from that direction has no exchange field.", "The finest k-mesh has 256 points, with a smearing of 0.05 eV. The directions are compared by their free energies at that smearing. The PAW data and the cutoff, of 627 eV, are the defaults of the DFT code.", "The remaining notes are on the crystal's structure and ground state.", "The magnetic order is undecided, since the lowest states are too close to rank with confidence.", "Without a U, the gap in r²SCAN of a compound with moments on an open d shell can be several times too narrow."]}, "run_times": {"this_property": ["r²SCAN single point (18 atoms, 32 k-points, spin-polarised): 22 s on 4 vCPUs (Intel Xeon).", "NumPy and SciPy, dipolar sum over the spin density: 29 s on 4 vCPUs (Intel Xeon).", "r²SCAN single point with force-theorem magnetic anisotropy, continued from the converged state, 2 runs (18 atoms, 32 k-points, spin-polarised): 65 s and 2.7 min (256-point k-mesh for the non-self-consistent bands) on 4 vCPUs (Intel Xeon).", "Together these used 19 vCPU-minutes."]}}